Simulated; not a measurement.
{"film": "amorphous In–Ga oxide (In:Ga = 1:5)", "defect": "one added H", "series": "Added H atoms in amorphous In–Ga oxide (In:Ga = 1:5), from site to site", "method": "Plane-wave PAW DFT in our DFT code, at the one k-point (¼, ¼, ¼) and at the film's own fixed lattice. r²SCAN found the structures, with the middle of a smooth cutoff at 330 eV in the searches and then at 540 eV. HSE06, DD-PBE0 and HISS are single points at those structures, at 510 eV. DD-PBE0 has 1/ε∞ = 0.298 of exact exchange, by the film's calculated ε∞, and HISS is a double range-separated hybrid. An even number of electrons was relaxed without spin, and then tested for a lower magnetic state in r²SCAN, but in the hybrids only at saddles with a narrow gap. \"HSE06, relaxed\" is no single point, but has each structure converged again in HSE06. At each charge DFT relaxed starting structures about the site, and for a full shell that stayed there a learned potential proposed more. The lowest form at the site was taken, which needn't be the lowest in the cell. Where hops were searched, it then settled, step by step, into any lower minimum that it reaches with its electrons kept, either over less than 0.2 eV or, if that minimum is no hop away, by a way no higher than its lowest hop. Values are for the settled form unless they say otherwise. H was searched throughout one sphere, of radius 3.5 Å about an O, so its forms lie at different places. At +1 it's a hydroxyl. At −1 it was searched as H⁻ on metal, and separately as a hydroxyl beside two electrons that metals trap within 4.2 Å of the H, and a level takes the lower of those in each method unless it says otherwise. That second search mostly began by drawing two metals together as the O between them made way. It had no learned potential, hops or settling, so how fast its form arises is unknown, and charge 0 wasn't started from it. A formation energy has the Fermi level at the conduction edge, counts O from ½O₂ and H from ½H₂ at rest, and has Kumagai and Oba's correction for a charge's images. A level (q/q′) is the Fermi level at which those charges tie. Levels are counted from the same method's conduction edge in the perfect cell, with its atoms at rest, so a negative one is in the gap and a positive one in the band. That edge is at Γ, from a 2×2×2 mesh. Electrons that spread over more than a quarter of the atoms are the band's, and give no value. Atoms' shares and charges, lengths and harmonic wavenumbers are r²SCAN's. A free energy adds the ideal gas and three modes for each atom that comes or goes, and no other change in the film's vibrations or edges. To see whether the glass itself had relaxed, each full shell's form was undone, with any missing O put back in the best of up to 25 holes. A form one hop away wasn't, and may include such a gain. It's the end of one of the lowest few hops, and others may end lower. In, Ga and Zn count as bonded to O within 2.65, 2.35 and 2.5 Å, and to H within 2.45, 2.2 and 2.25. A bond to O is broken or made if it passes that by 0.15 Å on both sides. Coordinates are in Å from the O, the vacant site, the H or the middle of two H.", "film's_making": "The film is modelled by 8 cubic, periodic and stoichiometric cells of 180 atoms, with no surface and no hydrogen of their own. A learned potential cooled each from a melt, at 10 K/ps from 1,900 to 700 K, at no pressure. r²SCAN relaxed the cells to zero pressure, though a cube keeps a shear stress of about 1 GPa, and aged them: it put a vacancy (neutral, and +2) or a proton at each O, or a hydride beside each metal atom, relaxed, undid that and relaxed again, and kept any form that was over 0.04 eV lower with no O–O or metal–metal bond. A wider search can still find lower ones. A sputtered or ALD film isn't made so, and its structure may differ.", "known_errors": "At 34 sites r²SCAN's search was repeated with twice the effort and another seed. Of their 60 forms, 49 kept their energy within 0.05 eV. Seven came out lower, by up to 0.4 eV (about 30% of r²SCAN's gap), and four higher, by up to 0.75. Forms in five compositions were relaxed again in cells eight times as large, in r²SCAN at the lower cutoff and with no new search. Some bare vacancies then gave their electrons to the band, and fell by 0.4 to 1.5 eV (30% of r²SCAN's gap or more), so the small cell can hold forms that a film wouldn't. They were all three neutral ones whose filled level lay within 0.3 eV of the conduction edge, three of 13 from there to 0.7, and seven of nine at +1 within 0.6, but none of 13 deeper forms. With electrons kept at the defect, 39 levels moved by 0.05 eV (root mean square; 4% of that gap), and 81 formation energies by 0.06, but 20 others, in which more than five atoms move over 0.5 Å, by 0.18 (15%). At the same structures, 16 r²SCAN levels differed in VASP by 0.04 eV, and 40 formation energies by 0.07 (root mean squares; 3 and 5% of the gap). From each method's conduction edge, 29 levels lay on average 0.57 eV higher in r²SCAN than in the RPA with G₀W₀'s edge, and 0.40 higher in HSE06 (19 and 14% of G₀W₀'s gap). DD-PBE0's and HISS's differed from the RPA's by 2 and 5% of it (root mean squares), though their gaps are 17% wider. Those tests were made before the hydroxyl was searched at −1. With about twice the starts its energy stayed within 0.05 eV at 17 of 24 sites, fell at six, by up to 0.3 eV (about 25% of r²SCAN's gap), and rose at one, by 0.4. A site then also starts from the whole cell's other minima, which lowered about one in eight, by a median of 0.3 eV and up to 1.2. Others may be missed by as much. In cells eight times as large, 20 forms with two electrons trapped beside one H were relaxed again too. Five of the nine whose filled level lay over r²SCAN's conduction edge or within 0.3 eV of it gave them to the band, but none of 11 deeper ones. With their electrons kept, their levels moved by 0.05 eV (root mean square; 3% of r²SCAN's gap). With the hydroxyl, 13 r²SCAN levels differed in VASP by 0.02 eV (2% of the gap), and 11 lay on average 0.57 eV over the RPA's, HSE06's 0.36 over, DD-PBE0's 0.04 under and HISS's 0.06 over (19, 12, 1 and 2% of G₀W₀'s gap). The correction for images puts its whole charge at the H, which by a model of two point charges lowers its level by about 0.02 eV.", "lab_check": "We found no measured thermodynamic level or formation energy of this defect in an amorphous film, so those and their trends with composition are unchecked. r²SCAN and HSE06 make H a shallow donor in crystalline ZnO, In₂O₃ and β-Ga₂O₃, as H or muonium is observed to be, while DD-PBE0 and HISS put its (+1/−1) level 0.3 eV under β-Ga₂O₃'s conduction edge. In dense amorphous InGaZnO₄ each method makes the lowest H⁺ stabler than the lowest H⁻ up to the conduction edge, in all eight cells, and in HSE06 no neutral atom was stable at any of 58 sites, as measured carriers and muons imply. A hydroxyl beside two trapped electrons, which was searched after that check, is stabler than the cell's lowest H⁺ at the edge in one of them in DD-PBE0 and HISS, and in none in r²SCAN or HSE06. With no bar set, H⁻'s filled level there (at the 50 or so sites where it stood out from the valence band) was on average 27% shallower in HSE06 than a measured state that grows with H but may be OH's, and 3 to 6% deeper in HISS and DD-PBE0. Five of hydrogen's harmonic wavenumbers in crystalline ZnO and In₂O₃ were 5.3% from measured ones in r²SCAN (root mean square, with the stretches' anharmonicity taken out), which just misses our bar of 5%. HSE06's gap of amorphous InGaZnO₄ is 21% under measured ones, and DD-PBE0's and HISS's are 8 to 9% over.", "cell": {"atoms": "In12 Ga60 O108", "side_Å": 13.06, "film's_density_g/cm³": 5.5}, "site": "cell 3, site 167, an O that was chosen at random, apart from its cell's others", "cell's_gap_eV": {"r²SCAN": 2.07, "HSE06": 3.22, "DD-PBE0": 4.42, "HISS": 4.27, "HSE06, relaxed": 3.26}, "calculated_static_permittivity_in_the_correction": 11.8, "charges": [{"charge": "+1", "starting_structures": "68, of which 14 went to another place or bonding", "hydrogen_is": "a hydroxyl", "hydrogen": [{"nearest_O_Å": 0.972, "next_O_Å": 1.96, "between_those_O_Å": 2.86, "nearest_O's_metals": "Ga at 1.87 Å (4 O), Ga at 2.06 Å (5 O)", "Bader_charge_e": 0.6}], "from_the_chosen_site_Å": 3.33, "film's_change": {"furthest_move": "O by 1.84 Å", "move_over_0.5_Å": "2 O and 4 Ga", "bonds_broken": "2 Ga–O", "bonds_made": "4 Ga–O"}, "atoms_within_3.5_Å_xyz": "H 0.00 0.00 0.00; O 0.47 -0.57 -0.63; O -0.11 1.36 1.40; Ga -0.34 -2.25 -0.72; O 0.15 1.97 -1.35; Ga 1.34 0.64 -2.06; Ga 0.89 0.21 2.46; O -2.46 -0.51 1.09; Ga 0.53 2.76 0.30; Ga -1.96 1.21 2.03; O 2.46 -0.54 1.79; O -2.01 -1.82 -1.56; O -0.48 -0.88 2.99; O -0.40 -3.00 0.90; Ga -1.56 1.94 -2.15; Ga -3.16 -0.71 -0.61; O 3.03 0.63 -1.20; O -2.98 1.00 -1.26; O 1.39 -1.00 -3.02", "H's_wavenumbers_cm⁻¹": [3584, 1062, 684], "formation_energy_eV": {"r²SCAN": -0.81, "HSE06": -0.53, "DD-PBE0": -0.02, "HISS": -0.05, "HSE06, relaxed": -0.5}, "of_which_the_images'_correction_in_r²SCAN_eV": 0.08, "a_lower_form_one_hop_away": {"hop": "the proton moves to another O", "barrier_in_r²SCAN_eV": 0.97, "formation_energy_eV": {"r²SCAN": -1.23, "HSE06": -1.06, "DD-PBE0": -0.59, "HISS": -0.76, "HSE06, relaxed": -1.03}}}, {"charge": "0", "searched_without": "any start from the hydroxyl beside trapped electrons, which with one electron may be a form too, and the lowest", "starting_structures": "2, of which 2 gave electrons to the conduction band", "no_form": "r²SCAN found none here, and the hybrids weren't tried."}, {"charge": "−1", "searched_as": "H⁻ on metal", "starting_structures": "45, of which 9 went to another place or bonding and 12 gave electrons to the conduction band", "hydrogen_is": "H on metal", "hydrogen": [{"nearest_O_Å": 2.445, "its_metals": "Ga at 1.57 Å (3 O)", "Bader_charge_e": -0.44}], "from_the_chosen_site_Å": 2.89, "film's_change": {"furthest_move": "O by 1.89 Å", "move_over_0.5_Å": "2 O and 1 Ga", "bonds_broken": "1 Ga–O", "bonds_made": "4 Ga–O"}, "atoms_within_3.5_Å_xyz": "H 0.00 0.00 0.00; Ga 1.48 0.03 0.52; Ga -2.09 -0.85 0.41; Ga -0.94 1.28 -1.83; O -0.95 -1.32 1.83; O -0.10 -0.35 -2.48; O -0.29 2.52 -0.51; O -2.44 0.37 -0.97; O 2.38 -1.01 -0.75; O 2.15 1.71 0.66; O 1.67 -0.44 2.29; Ga 1.24 -1.61 -2.09; In 0.37 2.83 1.41; O 0.16 -2.94 -1.25; Ga 0.75 -2.05 2.47", "H's_wavenumbers_cm⁻¹": [1847, 818, 660], "highest_filled_Kohn–Sham_level_with_over_8%_on_H,_where_near_or_over_the_valence_edge_eV": {"DD-PBE0": -4.07, "HISS": -3.86, "HSE06, relaxed": -2.94}, "formation_energy_eV": {"r²SCAN": 1.6, "HSE06": 1.51, "DD-PBE0": 1.07, "HISS": 1.39, "HSE06, relaxed": 1.48}, "of_which_the_images'_correction_in_r²SCAN_eV": 0.08, "to_add_for_a_free_energy_eV": {"for its H, against 0.05 bar of H₂": {"100 °C": 0.32}}}, {"charge": "−1", "searched_as": "a hydroxyl beside two trapped electrons", "starting_structures": "86, of which 18 gave electrons to the conduction band, 30 went to another place or bonding and 6 trapped their charge elsewhere in the film", "hydrogen_is": "a hydroxyl", "hydrogen": [{"nearest_O_Å": 0.978, "next_O_Å": 1.75, "between_those_O_Å": 2.47, "nearest_O's_metals": "Ga at 1.91 Å (6 O), Ga at 2.13 Å (4 O), Ga at 2.18 Å (5 O)", "Bader_charge_e": 0.6}], "trapped_electrons": {"of_the_highest_filled_level": "In with 4 O has 22% (and gains 0.66 e), Ga with 4 O has 20% (and gains 0.52 e)", "closest_of_those_metals": "In–Ga at 2.68 Å, against 3.54 in the perfect film"}, "from_the_chosen_site_Å": 2.29, "film's_change": {"furthest_move": "O by 1.52 Å", "move_over_0.5_Å": "3 O and 1 In", "bonds_broken": "2 In–O", "bonds_made": "2 In–O and 3 Ga–O"}, "atoms_within_3.5_Å_xyz": "H 0.00 0.00 0.00; O 0.67 0.70 0.14; O -0.10 -1.10 -1.36; O -2.04 0.60 -0.24; Ga 0.86 0.42 -2.01; Ga 1.50 -0.05 1.69; O -0.54 -0.52 2.13; Ga -0.84 2.16 -0.17; Ga -2.22 -0.57 1.33; Ga 1.32 -2.17 -0.88; O 2.02 -1.61 0.73; O 0.15 2.09 -1.86; Ga -1.69 -1.98 -1.38; O 2.42 -0.59 -1.81; O -2.19 -2.22 0.37; O 3.27 0.67 0.90; O 1.64 1.69 2.55", "H's_wavenumbers_cm⁻¹": [3457, 1145, 814], "trapped_electrons'_Kohn–Sham_level_eV": {"r²SCAN": -0.85, "HSE06": -1.53, "DD-PBE0": -2.57, "HISS": -2.12, "HSE06, relaxed": -1.6}, "formation_energy_eV": {"r²SCAN": 1.07, "HSE06": 0.87, "DD-PBE0": 0.42, "HISS": 0.7, "HSE06, relaxed": 0.84}, "of_which_the_images'_correction_in_r²SCAN_eV": 0.08, "relaxed_at_+1,_in_r²SCAN_at_the_lower_cutoff": {"over_the_form_given_at_+1_eV": 1.47, "film's_furthest_atom_from_its_first_place_Å": 1.05}}], "level_(+1/−1)_from_the_conduction_edge_eV": {"r²SCAN": 0.94, "HSE06": 0.7, "DD-PBE0": 0.22, "HISS": 0.38, "HSE06, relaxed": 0.67}, "that_level_with_each_form_at_−1_eV": {"searched as H⁻ on metal": {"r²SCAN": 1.2, "HSE06": 1.02, "DD-PBE0": 0.54, "HISS": 0.72, "HSE06, relaxed": 0.99}, "searched as a hydroxyl beside two trapped electrons": {"r²SCAN": 0.94, "HSE06": 0.7, "DD-PBE0": 0.22, "HISS": 0.38, "HSE06, relaxed": 0.67}}, "that_level_with_the_lower_forms_one_hop_away_eV": {"r²SCAN": 1.15, "HSE06": 0.97, "DD-PBE0": 0.51, "HISS": 0.73, "HSE06, relaxed": 0.93}, "stable_charge_at_the_conduction_edge,_before_any_hop": {"r²SCAN": "+1", "HSE06": "+1", "DD-PBE0": "+1", "HISS": "+1", "HSE06, relaxed": "+1"}, "those_methods_agree_on_it": true, "notes": ["At charge +1, the film doesn't go back once the defect is undone, but in r²SCAN stays 0.30 eV over where it began.", "In the second form at −1, the film doesn't go back once the defect is undone, but in r²SCAN stays 0.14 eV over where it began."], "note_on_the_runs": "A run of rough relaxations has up to four, with the time of all and the steps of the longest.", "run_times": ["rough r²SCAN relaxations of a search, in our DFT code, 61 runs (180 to 181 atoms): 92 to 2,367 s each on 4 vCPUs (AMD EPYC, Intel Xeon).", "relaxations with a learned potential, and not DFT, 2 runs (181 atoms): 7 to 10 s each on one shared H100.", "r²SCAN relaxation and single point, in our DFT code, 6 runs (180 to 181 atoms): 192 to 374 s each on 8 vCPUs (AMD EPYC, Intel Xeon).", "single points in HSE06, DD-PBE0, HISS, with the search for lower states, in our DFT code, 4 runs (180 to 181 atoms): 41 to 69 s each on one H100.", "HSE06 relaxation and single point, in our DFT code, 4 runs (180 to 181 atoms): 22 to 26 s each on one H100.", "r²SCAN force constants by finite differences, in our DFT code, 3 runs (181 atoms): 276 to 1,202 s each on 8 vCPUs (Intel Xeon).", "the molecule H₂ in each method, in our DFT code (2 atoms): 52 s on one H200.", "single points in r²SCAN, HSE06, DD-PBE0, HISS, with the search for lower states, in our DFT code (180 atoms): 137 s on one H100.", "single points in HSE06, with the search for lower states, in our DFT code (180 atoms): 44 s on one H100."]}